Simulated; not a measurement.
{"series": "The coherent twin boundary on (1 1 1) in fcc Pt, by normal strain", "what_changes": "the normal strain", "about": "These values are gathered from the members' own records, and the series may have further members that aren't given here. A pair of members is compared in the methods that have both. The methods disagree on it if two put it in opposite orders, each by more than any stated margin, and it's otherwise too close to tell if one is within that margin. Signs are counted likewise. A percentage is null where the mean size is within the margin. Agreement between methods doesn't show that they're right.", "quantities": [{"quantity": "the fault's energy, in mJ/m²", "methods_and_checks": [{"for": ["−3% of normal strain", "+3% of normal strain"], "about": "r²SCAN relaxed a member in our DFT code, with plane waves and PAW, and any other functional is a single point on that structure, scaled to its own volume but for HSE06 and TASK. The strain lies along the normal, with the plane's lattice held. Every functional's energy is at r²SCAN's constant normal stress, and counts the work done against that, which is most of the strain's effect, so their agreement on it says little. Against measured intrinsic faults in eight fcc metals, three of them from compilations, the median error was 7% (11 mJ/m²) in r²SCAN, 9% in PBEsol and 21% in RPBE. Other stackings weren't checked, nor any hcp metal but Co. The effect of strain or of carriers hasn't been checked against measurements."}, {"for": ["none"], "about": "r²SCAN relaxed a member in our DFT code, with plane waves and PAW, and any other functional is a single point on that structure, scaled to its own volume but for HSE06 and TASK. Against measured intrinsic faults in eight fcc metals, three of them from compilations, the median error was 7% (11 mJ/m²) in r²SCAN, 9% in PBEsol and 21% in RPBE. Other stackings weren't checked, nor any hcp metal but Co."}], "members": [{"member": "−3% of normal strain", "r2SCAN": 212.0, "PBEsol": 197.0, "RPBE": 180.0, "LDA": 203.0}, {"member": "none", "r2SCAN": 163.0, "PBEsol": 155.0, "RPBE": 136.0, "LDA": 162.0}, {"member": "+3% of normal strain", "r2SCAN": 120.0, "PBEsol": 120.0, "RPBE": 95.6, "LDA": 127.0, "r2SCAN in VASP": 118.0}], "agreement": {"margin": 2.0, "all methods": {"on_each_member's_sign": {"agree": 3, "disagree": 0}, "on_each_pair's_order": {"agree": 3, "disagree": 0}}, "PBEsol against r2SCAN": {"on_each_member's_sign": {"agree": 3, "disagree": 0}, "on_each_pair's_order": {"agree": 3, "disagree": 0}, "mean_difference": -7.67, "mean_absolute_difference_as_percent_of_the_mean_size": 4.6, "mean_absolute_difference_in_changes_between_members_as_percent_of_their_mean_size": 16.3}, "RPBE against r2SCAN": {"on_each_member's_sign": {"agree": 3, "disagree": 0}, "on_each_pair's_order": {"agree": 3, "disagree": 0}, "mean_difference": -27.8, "mean_absolute_difference_as_percent_of_the_mean_size": 16.8, "mean_absolute_difference_in_changes_between_members_as_percent_of_their_mean_size": 8.3}, "LDA against r2SCAN": {"on_each_member's_sign": {"agree": 3, "disagree": 0}, "on_each_pair's_order": {"agree": 3, "disagree": 0}, "mean_difference": -1.0, "mean_absolute_difference_as_percent_of_the_mean_size": 3.4, "mean_absolute_difference_in_changes_between_members_as_percent_of_their_mean_size": 17.4}}}]}